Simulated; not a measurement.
{"formula": "Ca3Co2Te2O12", "space_group": "P1", "property": "effective masses", "method": {"name": "r²SCAN+U without spin–orbit coupling or phonons, as the bare bands' conductivity masses, averaged over each edge's carriers at 300 K", "program": "The DFT code and BoltzTraP2 26.3.1"}, "notes": ["A carrier's mass is the harmonic mean over directions.", "The distance to the next band is the least at one k-point, among the states within 0.1 eV of the edge.", "The moments are held in their order, which a real crystal may have lost at 300 K. Another order, even of nearly the same energy, can halve or double a heavy mass.", "Values are capped at 50 mₑ. A heavier mass is only rough, and the interpolation's noise can make it far too light.", "These masses can depend strongly on the U, and with the same U two codes differed by a quarter in one of our tests. Real carriers in such a crystal may hop as small polarons, which are left out.", "The remaining notes are on the crystal's structure and ground state.", "In our tests on oxides, the gap in r²SCAN with a U missed measured ones by 0.5 eV on average, and was about as often too wide as too narrow.", "r²SCAN+U can choose the wrong magnetic order, or give one to a crystal that really has none."], "caution": "Some of these results are doubtful; see the notes after them.", "structure": {"cell": {"a": 5.344, "b": 5.434, "c": 7.742, "alpha": 90.49, "beta": 90.75, "gamma": 92.08}, "sites": [["Ca", "1a", 0, 0, 0], ["Ca", "1a", 0.0143, 0.9097, 0.4969], ["Ca", "1a", 0.4925, 0.4024, 0.4992], ["Co", "1a", 0.511, 0.9481, 0.7592], ["Co", "1a", 1.0006, 0.4518, 0.2353], ["Te", "1a", 0.0101, 0.4568, 0.7534], ["Te", "1a", 0.5072, 0.9412, 0.2426], ["O", "1a", 0.092, 0.432, 0.9894], ["O", "1a", 0.2102, 0.1762, 0.7024], ["O", "1a", 0.2288, 0.1493, 0.2871], ["O", "1a", 0.2912, 0.6621, 0.301], ["O", "1a", 0.2983, 0.6718, 0.6949], ["O", "1a", 0.422, 0.9272, 0.0058], ["O", "1a", 0.5858, 0.9729, 0.4866], ["O", "1a", 0.7213, 0.2338, 0.7829], ["O", "1a", 0.7262, 0.2359, 0.2104], ["O", "1a", 0.8064, 0.7634, 0.2171], ["O", "1a", 0.8291, 0.7509, 0.7801], ["O", "1a", 0.9244, 0.4675, 0.5092]], "relaxed_in": "r²SCAN+U (U = 2.3 eV on Co)", "starting_structure": "a calculated one from the Alexandria database"}, "values": {"electron_mass_mₑ": 16, "electron_masses_by_direction_mₑ": {"along [110]": 6.8, "at 11° from c": 36, "at 11° from [1−10]": "over 50"}, "electron_density_of_states_mass_mₑ": 13, "effective_density_of_conduction_states_at_300_K_per_cm3": 1.1e+21, "distance_to_the_next_conduction_band_of_its_spin_eV": 0.02, "hole_mass_mₑ": 4.9, "hole_masses_by_direction_mₑ": {"at 12° from [111]": 4.0, "at 10° from [1−10]": 4.3, "at 17° from [11−1]": 8.1}, "hole_density_of_states_mass_mₑ": 4.0, "effective_density_of_valence_states_at_300_K_per_cm3": 2e+20, "distance_to_the_next_valence_band_of_its_spin_eV": 0.04}, "ground_state": {"method": "r²SCAN+U", "program": "dft", "energy_above_hull_meV_per_atom": 97, "magnetic_order": "antiferromagnetic", "kind_of_order_is_decided_in_this_method": false}, "notes_on_the_results": {"notes": ["Electrons: 6.79 mₑ along [110], 36.5 at 11° from c and 70 at 11° from [1−10], with a harmonic mean of 15.9. Their density-of-states mass, with all bands and valleys, is 12.6 mₑ. At the edge's own wavevector, the next band of its spin lies 0.08 eV higher. Among the states within 0.1 eV of the edge, that vertical distance falls to about 0.02 eV.", "The gap of these bands, 1.67 eV, is well under HSE06's, 2.91, but HSE06 can overstate the gaps of such compounds, so either may be the nearer.", "The magnetic cell is twice as large as the crystal's primitive cell. That folds the bands, so the next band can be the same one, brought from another wavevector."], "on_the_method": {"known_error": "We have no test on magnets or on bands as narrow as its electrons' and holes', whose masses depend strongly on the functional and the U, and whose real carriers often hop as small polarons."}}, "run_times": {"this_property": ["r²SCAN+U single point with band energies, 4 runs (38 atoms, 90 k-points, spin-polarised): from 2.1 min (bands at 68 k-points) to 8.2 min (bands at 320 k-points) on 16 vCPUs (AMD EPYC), summing to 25 min.", "BoltzTraP2, band interpolation and Boltzmann transport (38 atoms, 30 bands, 333 irreducible k-points): 8 s on 4 vCPUs (Intel Xeon).", "Together these used 6.6 vCPU-hours."]}}